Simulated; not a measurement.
{"formula": "Na8Bi2Se", "space_group": "Immm", "property": "relaxed structure and formation energy", "method": {"name": "r²SCAN+rVV10", "program": "our DFT code", "known_error": "On compounds with a large volume per atom in our tests, it missed measured formation enthalpies by 0.06 eV per atom and volumes by 1.7% on average. Its competing phases and elements may have used any of our builds. Put on one zero, their energies agreed within 0.13 meV per atom in nine of ten, but about one magnetic run in fifty ended in another state."}, "notes": ["A learned potential took the relaxation's first steps, and DFT finished it. No distortion of lower symmetry was looked for, except any that an order of spins or orbitals brings, so the crystal may be unstable against one.", "The hull is built from a list of measured and predicted phases of these elements, in the same method. Most of those were relaxed by a learned potential and then loosely by DFT, which in a few left the potential's cell as it was.", "Without spin–orbit coupling, which lowers free atoms of Tl, Pb, Bi and Po, the cohesive energy is too high.", "A label such as Na1 counts that element's sites, in the structure's order.", "The formation energy is relative to bcc Na, rhombohedral Bi and trigonal Se.", "Our list of phases has no other structure of this formula, so none was compared.", "Without spin–orbit coupling, the gap in r²SCAN+rVV10 of a compound of Pb, Bi or Po can be far wider than the real one, as it is in PbTe and Bi₂Te₃.", "With spin–orbit coupling a gap in r²SCAN+rVV10 is usually too narrow, so it needn't be nearer the real one than the gap without."], "caution": "Some of these results are doubtful; see the notes after them.", "values": {"formation_energy_eV_per_atom": -0.671, "energy_above_hull_meV_per_atom": 31, "cohesive_energy_eV_per_atom": 2.2, "band_gap_eV": 0.28, "gap_is_direct": false, "least_direct_gap_eV": 0.33, "density_g_per_cm3": 3.75, "volume_Å3_per_atom": 27.4, "magnetic_order": "none", "formation_energy_with_spin_orbit_eV_per_atom": -0.661, "band_gap_with_spin_orbit_eV": 0.0, "states_at_fermi_level_with_spin_orbit_per_eV_per_atom": null, "dimensions_of_bonding": 3, "is_polar": false, "nearest_neighbours_Å": {"Na–Se": 2.87, "Na–Na": 3.11, "Na–Bi": 3.22}, "neighbours": {"Na1": "2 Se at 3.21 Å, 2 Bi at 3.30 Å and 8 Na at 3.41 to 3.71 Å", "Na2": "8 Na (2 at 3.11, 4 at 3.36 and 2 at 3.71 Å) and 4 Bi (2 at 3.34 and 2 at 3.51 Å)", "Na3": "1 Se at 2.87 Å, 7 Na at 3.11 to 3.56 Å and 3 Bi (2 at 3.22 and 1 at 3.50 Å)", "Bi": "12 Na at 3.22 to 3.51 Å [anticuboctahedron]", "Se": "8 Na (4 at 2.87 and 4 at 3.21 Å)"}, "lowest_mixture_of_other_formulas": [{"formula": "Na3Bi", "space_group": "P6_3/mmc", "share_of_atoms": 0.727, "formation_energy_eV_per_atom": -0.495, "structure_is_from": "the Materials Project"}, {"formula": "Na2Se", "space_group": "Fm-3m", "share_of_atoms": 0.273, "formation_energy_eV_per_atom": -1.253, "structure_is_from": "the Materials Project"}], "energy_above_that_mixture_meV_per_atom": 31}, "structure": {"cell": {"a": 5.337, "b": 6.979, "c": 16.182}, "sites": [["Na", "4g", 0, 0.2559, 0], ["Na", "4i", 0, 0, 0.2007], ["Na", "8l", 0, 0.2453, 0.3611], ["Bi", "4j", 0.5, 0, 0.3251], ["Se", "2b", 0, 0.5, 0.5]], "relaxed_in": "r²SCAN+rVV10", "before_relaxation": {"source": "a calculated one from the Alexandria database", "space_group": "Immm", "cell": {"a": 5.421, "b": 7.08, "c": 16.517}, "sites": [["Na", "4g", 0, 0.254, 0], ["Na", "4i", 0, 0, 0.2008], ["Na", "8l", 0, 0.2462, 0.3625], ["Bi", "4j", 0.5, 0, 0.325], ["Se", "2b", 0, 0.5, 0.5]]}}, "notes_on_the_results": {"notes": ["The values with spin–orbit coupling rest on a further run, with no atom moved. All the others leave it out. In our tests on six compounds, our DFT code and VASP differed by 0.01 eV per atom on average in the coupling's effect on the formation energy. Its states at the Fermi level have no value with spin–orbit coupling, since the mesh of k-points doesn't resolve so few.", "With a gap as narrow as this crystal's, r²SCAN+rVV10 can put the wrong valley lowest, as it does in Ge.", "The relaxed crystal is itself among the listed phases, one from Alexandria.", "No moments survive from a start with parallel spins.", "The band gap is indirect, from the zone-boundary point k = (0, 0, 1) to Γ. The least direct gap lies at Γ. Here k is in the reciprocal axes of the conventional cell.", "With spin–orbit coupling any gap is at most 0.01 eV."]}, "run_times": {"relaxation_and_ground_state": ["The learned potential PET-MAD, first guess at the structure, which DFT may not use (11 atoms): 10 s on 4 vCPUs (Intel Xeon).", "Our DFT code, r²SCAN+rVV10 single point, 5 runs (11 atoms): from 5 s (48 k-points, light settings) to 35 s (144 k-points) on 4 vCPUs, summing to 70 s.", "Our DFT code, r²SCAN+rVV10 relaxation (11 atoms, 72 k-points, 5 steps): 22 s on 4 vCPUs (Intel Xeon 6975P-C).", "Our DFT code, r²SCAN+rVV10 single point with band energies, 3 runs (11 atoms, 72 k-points): from 9 s (bands at 23 k-points) to 21 s (bands at 95 k-points) on 4 vCPUs, summing to 43 s.", "Our DFT code, r²SCAN+rVV10+SOC single point with band energies (11 atoms, 48 k-points, bands at 9 k-points): 22 s on 4 vCPUs (Intel Xeon 6975P-C).", "Our DFT code, r²SCAN+rVV10+SOC single point with density of states (11 atoms, 72 k-points, 576-point k-mesh for the density of states): 2.5 min on 16 vCPUs (Intel Xeon).", "Together these used 51 vCPU-minutes."]}}